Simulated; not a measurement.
{"formula": "Rb3CePu2Te6", "space_group": "C2/m", "property": "Bader charges", "method": {"name": "r²SCAN+rVV10, with Bader's analysis of the density", "program": "our DFT code", "known_error": "In our tests on over 100 crystals, our DFT code's and VASP's mean charges of an element differed by 0.01 e in the median, and by about 0.3 e at most, in perchlorates, where our DFT code's match a calculation with all the electrons."}, "notes": ["A Bader charge is not an oxidation state: in a salt it's usually smaller, and in an alloy it also counts how the atoms share the space.", "Our own script averages the atoms' charges, and gives any maximum of the density on a bond between two like atoms of a non-metal or metalloid to those atoms.", "The values leave out spin–orbit coupling.", "The remaining notes are on the crystal's structure and ground state.", "r²SCAN leaves the 4f electron of trivalent Ce at the Fermi level, which can make an insulator a metal. A partly filled 4f shell has several states in r²SCAN, and a calculation can end in one that is up to 0.1 eV per atom above the lowest.", "A partly filled 5f shell has several states in r²SCAN, and a calculation can end in one that is up to 0.1 eV per atom above the lowest, with another gap and another ranking of the magnetic orders.", "Spin–orbit coupling, which is left out, splits the 5f bands of plutonium, and may change the band gap markedly.", "Beside the open 4f shell of trivalent Ce, Eu or Yb, the gap in r²SCAN+rVV10 usually opens at the 4f levels, and was 4 to 8 times too narrow in our tests on five oxides.", "r²SCAN+rVV10 can choose the wrong magnetic order, or give one to a crystal that really has none."], "caution": "The crystal's structure or ground state is in some doubt; see the notes after the results.", "values": {"mean_charges_e": {"Rb": 0.78, "Ce": 1.72, "Pu": 1.63, "Te": -1.22}, "mean_basin_volumes_Å3": {"Rb": 30.0, "Ce": 23.1, "Pu": 23.8, "Te": 51.1}}, "structure": {"cell": {"a": 8.032, "b": 13.89, "c": 8.794, "beta": 107.66}, "sites": [["Rb", "2a", 0, 0, 0], ["Rb", "4g", 0, 0.3345, 0], ["Ce", "2d", 0, 0.5, 0.5], ["Pu", "4h", 0, 0.1668, 0.5], ["Te", "4i", 0.2313, 0, 0.7049], ["Te", "8j", 0.2371, 0.3314, 0.7054]], "relaxed_in": "r²SCAN+rVV10", "starting_structure": "a calculated one from the Alexandria database"}, "ground_state": {"method": "r²SCAN+rVV10", "program": "our DFT code", "energy_above_hull_meV_per_atom": 0, "magnetic_order": "antiferromagnetic"}, "notes_on_the_results": {"notes": ["The remaining notes are on the crystal's structure and ground state.", "The ground state's moments on plutonium are the spins alone, without the orbital moments that spin–orbit coupling brings. The real moments on plutonium, and their order, may be quite different, or they may vanish."]}, "run_times": {"this_property": ["Our DFT code, r²SCAN+rVV10 single point with Bader charges (24 atoms, 48 k-points, spin-polarised): 79 min on 16 vCPUs (Intel Xeon)."]}}